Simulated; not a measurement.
{"formula": "BiCrO4", "space_group": "Cmmm", "property": "refractive index and optical absorption", "method": {"name": "r²SCAN+U by independent particles, moved to HSE06's gap, without excitons, local fields, phonons or spin–orbit coupling", "program": "dft", "known_error": "We have no test on magnets, and in our tests on 54 other crystals with direct gaps over 1.2 eV, it missed the refractive index measured below the gap by 3% on average."}, "notes": ["HSE06 can hold up moments and open a false gap in a compound that is really a metal, as many with one d electron or a mixed valence are.", "The onsets share the error of HSE06's gap. In our tests on 44 magnetic insulators of 3d metals, HSE06 missed the measured gap, mostly an edge of absorption, by 0.7 eV on average, and was usually too wide.", "The remaining notes are on the crystal's structure and ground state.", "In our tests on oxides, the gap in r²SCAN with a U missed measured ones by 0.5 eV on average, and was about as often too wide as too narrow.", "r²SCAN+U can choose the wrong magnetic order, or give one to a crystal that really has none."], "caution": "Some of these results are doubtful; see the notes after them.", "structure": {"cell": {"a": 6.545, "b": 6.675, "c": 3.232}, "sites": [["Bi", "2a", 0, 0, 0], ["Cr", "2c", 0.5, 0, 0.5], ["O", "4g", 0.3169, 0, 0], ["O", "4j", 0, 0.2044, 0.5]], "relaxed_in": "r²SCAN+U (U = 1 eV on Cr)", "starting_structure": "a calculated one from the Open Quantum Materials Database"}, "values": {"refractive_index_at_long_wavelengths": 2.4, "electronic_permittivity": 5.78, "refractive_index_at_589_nm": 2.62, "refractive_index_at_589_nm_by_polarisation": {"along a": 2.75, "along b": 2.53, "along c": 2.58}, "birefringence_at_long_wavelengths": 0.185, "birefringence_at_589_nm": 0.213, "abbe_number": null, "onset_of_direct_absorption_at_1_per_μm_eV": 2.47, "onset_above_band_gap_eV": 1.26, "onset_of_direct_absorption_at_10_per_μm_eV": 2.83, "direct_absorption_at_589_nm_per_μm": 0.32, "efficiency_of_an_ideal_solar_cell_0.5_μm_thick_by_direct_absorption_percent": 8.3}, "ground_state": {"method": "r²SCAN+U", "program": "dft", "energy_above_hull_meV_per_atom": 145, "magnetic_order": "antiferromagnetic"}, "notes_on_the_results": {"notes": ["Every transition is moved up by 1.11 eV, which makes the least direct gap 1.37 eV, as in HSE06. The band gap in HSE06 is 1.21 eV, and without phonons nothing is absorbed between the two.", "The transition across r²SCAN+U's least direct gap is forbidden or nearly so: its Kane energy 2|p|²/m is under 0.01 eV. The first transition at that point whose mean Kane energy is 1 eV or more lies 2.41 eV higher.", "Direct absorption that is under 1 per μm, but can still matter in a thick piece, begins at the least direct gap of 1.37 eV.", "Some polarisation reaches 1 per μm at 2.33 eV, and at 2.59 eV all of them do, a spread of 0.26 eV. By axis, it is first reached at 2.59 eV along a, 2.38 eV along b and 2.55 eV along c.", "Up to 8 eV, the mean ε₂, smoothed by 0.1 eV, has peaks of 3.9 at 3.5 eV, 4.8 at 4.8 eV and 6.7 at 7.5 eV.", "Light of 589 nm lies above the direct gap, so the index there is the real part of a complex one, which we haven't tested and which can change fast with the wavelength. The mean index rises by 0.2858 from 656 to 486 nm, for an Abbe number of 5.7, which doesn't count, since the crystal absorbs at or near those wavelengths.", "Sunlight (AM1.5G) offers 39.6 mA/cm² above the band gap of 1.21 eV, of which a film 500 nm thick on a mirror, with no reflection at its front, absorbs 10.3 by direct transitions. With only the radiative loss of a perfect absorber with that gap, a film's efficiency would be 8.3%. That is as uncertain as the absorption near the edge.", "The shift exceeds the gap that it corrects, so the strength of the absorption near the edge is uncertain. Where that absorption is strong, the index is uncertain too, even at long wavelengths. In a magnet one shift for all transitions is crude, and those within an ion's own shell, which colour many such crystals, are missing. Its magnetic order, with its orbitals, has less symmetry than the given structure, and so adds to any difference between polarisations. Domains, or warmth, would average that part out. If p, d or f levels of Bi form a band edge, spin–orbit coupling mixes them, which can brighten a weak or forbidden transition, though not one that parity forbids, and can shrink the spread between polarisations.", "The order of its spins splits polarisations that the given structure makes alike, so the spread of the onsets is unsure, and the birefringence may owe something to that order.", "The remaining notes are on the crystal's structure and ground state.", "Another structure of this formula, one built by analogy with a form of BiVO₄, in space group I4_1/a, lies 83 meV per atom below the crystal.", "In its magnetic order, a distortion shifts atoms by up to 0.01 Å, which is averaged out in the structure that is given."]}, "run_times": {"this_property": ["HSE06 single point with band energies (12 atoms, 70 k-points, bands at 6 k-points, spin-polarised): 47 s on 16 vCPUs (Intel Xeon).", "r²SCAN+U single point with independent-particle optics (12 atoms, 648 k-points, 96 bands, k·p interpolation between the k-points, spin-polarised): 2.1 min on 16 vCPUs (Intel Xeon).", "r²SCAN+U single point with independent-particle optics (12 atoms, 648 k-points, 1 k-point for the optics, 25 empty bands, spin-polarised): 30 s on 16 vCPUs (AMD EPYC).", "Together these used 54 vCPU-minutes."]}}